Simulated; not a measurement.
{"formula": "Pr2(HPO3)3·H2O", "space_group": "P2_1/c", "property": "point defect", "of": {"defect": "interstitial Pr"}, "method": {"name": "r²SCAN supercell at one k-point, searched from several starting structures in PBEsol, corrected for its size, and set against HSE06's band edges, with the 4f electrons of Pr held in the core, as many as Pr³⁺ has", "program": "VASP 6.6.1, with our DFT code for the band edges and the permittivity, and pydefect 0.10.1 for the correction", "known_error": "This sort of defect wasn't checked systematically, but donors' levels deeper than 0.1 eV were 0.4 eV from measured ones on average, and anion vacancies' 0.6 eV; any level at which the 4f shell of Pr gains or loses an electron is missing, and so is any charge that needs one; formation energies were 0.5 eV off for Schottky and Frenkel pairs, nearly all in halides, and a like calculation of neutral oxygen vacancies was 0.8 eV off."}, "notes": ["Charges from +3 to −3 were calculated, in a supercell of 160 atoms whose images lie 12.6 Å apart. There, at one mean-value k-point, away from Γ, VASP relaxed 15 defect structures with PBEsol, and then, with r²SCAN, the best at each charge that the defect held. A relaxation stops, often at its first step in the second functional, once it is predicted to gain under 4 meV more in the first or 8 meV in the second, and that gain is counted. One that runs out of steps may have up to 50 meV left. The size correction (after Kumagai and Oba) uses a static permittivity of 6.5 to 7.5 by axis.", "Aligned by the mean electrostatic potential, HSE06's valence-band top lies 0.79 eV below r²SCAN's, and its conduction-band bottom 0.37 eV above r²SCAN's, whose gap is 6.26 eV with the supercell's settings. The 4f electrons of Pr are held in the core, so any band edge, level or trapping that they would bring is left out. Unless it is said below, a deep level stays put while those edges move, so its depth changes by that edge's shift.", "By these energies the crystal can't form from H₂ and O₂ at 1000 K and 1 bar (−0.71 eV for H and −1.10 eV for O), so, of the growths that its competing phases allow, the one that needs the least of those gases is taken, whether or not it is the best. These energies put the crystal 29 meV per atom above its competing phases of other formulas, which is within the functional's error, so it is taken as level with them, which narrows the chemical potentials' range or fixes them. From its element at 0 K, whatever else that would form, it costs 6.57 eV less.", "The remaining notes are on the crystal's structure and ground state.", "Pr is calculated as trivalent, with its 4f electrons held in the core, so their moment and levels are left out. Its PAW file is pslibrary's, regenerated with an added f projector that was set by agreement with VASP.", "The gap in r²SCAN is usually too narrow, but the 4f levels that are left out, above all Pr's and Tb's, can really lie inside a wide gap, and make the real one narrower still."], "caution": "Some of these results are doubtful; see the notes after them.", "structure": {"cell": {"a": 9.634, "b": 8.048, "c": 13.611, "beta": 113.51}, "sites": [["Pr", "4e", 0.0903, 0.2129, 0.4619], ["Pr", "4e", 0.317, 0.0791, 0.2676], ["H", "4e", 0.1439, 0.7453, 0.3339], ["H", "4e", 0.2784, 0.0713, 0.8298], ["H", "4e", 0.3053, 0.7294, 0.5213], ["H", "4e", 0.3603, 0.0307, 0.7515], ["H", "4e", 0.5026, 0.6077, 0.4794], ["P", "4e", 0.0446, 0.6159, 0.3289], ["P", "4e", 0.2678, 0.6953, 0.1001], ["P", "4e", 0.4447, 0.2489, 0.0542], ["O", "4e", 0.0571, 0.1682, 0.1142], ["O", "4e", 0.0609, 0.0885, 0.2895], ["O", "4e", 0.1398, 0.0362, 0.8797], ["O", "4e", 0.1444, 0.5641, 0.0446], ["O", "4e", 0.1924, 0.6718, 0.6435], ["O", "4e", 0.3362, 0.1894, 0.1052], ["O", "4e", 0.3447, 0.1165, 0.7973], ["O", "4e", 0.3431, 0.1557, 0.4529], ["O", "4e", 0.4115, 0.6185, 0.181], ["O", "4e", 0.4179, 0.6597, 0.8707]], "relaxed_in": "r²SCAN", "starting_structure": "a measured one from the Crystallography Open Database"}, "values": {"host_band_gap_eV": 7.43, "stable_charges": [3, 2, 1, 0, -1, -2, -3], "transition_levels": [{"charges": "+3/+2", "above_valence_band_eV": 4.11, "below_conduction_band_eV": 3.32}, {"charges": "+2/+1", "above_valence_band_eV": 5.08, "below_conduction_band_eV": 2.34}, {"charges": "+1/0", "above_valence_band_eV": 5.12, "below_conduction_band_eV": 2.31}, {"charges": "0/-1", "above_valence_band_eV": 5.18, "below_conduction_band_eV": 2.24}, {"charges": "-1/-2", "above_valence_band_eV": 5.47, "below_conduction_band_eV": 1.96}, {"charges": "-2/-3", "above_valence_band_eV": 5.73, "below_conduction_band_eV": 1.69}], "formation_energy_with_fermi_level_at_valence_band_top_eV": {"+3": -4.93, "+2": -0.83, "+1": 4.25, "0": 9.38, "-1": 14.56, "-2": 20.03, "-3": 25.76}, "formation_energy_with_fermi_level_in_mid_gap_eV": 6.21, "growth_for_these_energies": {"chemical_potentials_from_elements_at_0_K_eV": {"Pr": -6.57}, "in_equilibrium_with": ["the phases into which the crystal would decompose, in its place", "solid PH₃ from our own calculations", "solid (H₃PO₄)₂·H₂O from the Materials Project", "solid PrPO₄ from the Materials Project"]}, "unpaired_electrons_outside_4f_shells": {"+3": 0, "+2": 1, "+1": 0, "0": 1, "-1": 0, "-2": 1, "-3": 0}, "capture_of_a_carrier": {"charge_before": 2, "captures": "hole", "zero_phonon_line_eV": 4.1, "relaxation_energy_eV": 1.07, "mean_phonon_energy_meV": 69, "huang_rhys_factor": null, "classical_barrier_to_nonradiative_capture_eV": 2.17, "emission_peak_if_radiative_eV": 3.04, "emission_width_at_300_K_eV": 0.69}}, "ground_state": {"method": "r²SCAN", "program": "our DFT code", "energy_above_hull_meV_per_atom": 29, "magnetic_order_without_4f_moments": "none"}, "notes_on_the_results": {"notes": ["At a charge of +3, it has 6 O at 2.29 to 2.51 Å, and one H atom has moved 1.8 Å away from it. At a charge of +2, with one unpaired electron and 92% of the atoms' spin on two Pr, it has 6 O at 2.37 to 2.53 Å and 1 H at 2.77 Å, and one H atom has moved 1.7 Å away from it. At a charge of +1, it has 6 O at 2.35 to 2.68 Å, and one H atom has moved 1.9 Å away from it. At a charge of 0, with one unpaired electron and 64% of the atoms' spin on one Pr, it has 5 H at 2.10 to 2.95 Å, 2 O at 2.39 to 2.54 Å and 3 P at 2.66 to 3.00 Å, and 2 H atoms have moved 1.5 to 1.6 Å off their sites. At a charge of −1, it has 4 H at 2.09 to 2.57 Å, 1 O at 2.35 Å and 2 P at 2.63 to 2.74 Å, and 2 H atoms have moved 1.3 to 1.5 Å off their sites.", "At a charge of +2 the defect can capture a hole from the valence-band top, which frees 4.10 eV. The atoms then move, by 6.1 amu^½ Å in mass-weighted distance, and give 1.07 eV to phonons, so the emission peaks at 3.04 eV. Of that relaxation, 0.32 eV is the correction for the cell's size, mostly for the ions' polarisation beyond it. The motion and its forces are only those within the cell. By the forces that set off that motion, the phonons' mean energy is 69 meV, and so the Huang–Rhys factor is 15. That makes the band 0.64 eV wide at half its height in the cold, and 0.69 eV at 300 K. The two states' parabolas cross 2.2 eV up, which is the classical barrier to capture without light. Any error in HSE06's gap passes into these energies. Stiff modes rule the phonons' mean energy, and far softer ones the atoms' motion, so that Huang–Rhys factor can't be trusted. This isn't the light of a transition within Pr's own d or f shells, which wasn't calculated. The hole is taken from its band's edge, though by this method it first traps itself in this crystal, by 0.99 eV, which would lower the zero-phonon line by as much. In our tests in GaN, this method's emission peaks were 0.15 to 0.9 eV too low.", "With the Fermi level less than 1.64 eV above the valence-band top its energy is below zero, so it would form until it had pushed the Fermi level back.", "The size correction reaches 2.2 eV, so the energy at a charge of +3 is less sure. The charges +1 and 0 are stable by 0.03 eV at most, which is within this method's error, so they may not all be stable. Its structure at a charge of −2 and −3 isn't described here, and may differ by bonds that are broken or made. Each charge's spin was chosen in PBEsol, at a k-point that splits degenerate levels, so a higher one may be the true one. Only its likeliest places were calculated, so a lower one may have been missed. Only the nearest neighbours are listed, so longer bonds may be left out. HSE06 often makes so wide a gap too narrow, by a few tenths of an eV or, in the widest, by over 2 eV, so levels may lie further from one edge or both than is given, and one just inside the true gap may be missed. The edges' error also passes into the formation energies of charged states, and of those with a shallow or localised carrier."]}, "run_times": {"this_property": ["Our DFT code, r²SCAN single point (80 atoms, 12 k-points): 16 s on 16 vCPUs (Intel Xeon).", "Our DFT code, HSE06 single point with band energies (80 atoms, 9 k-points, bands at 2 k-points): 4.7 min on 32 vCPUs (Intel Xeon).", "Our DFT code, r²SCAN single point with band energies (80 atoms, 24 k-points, bands at 4 k-points): 43 s on 16 vCPUs (Intel Xeon).", "Our DFT code, r²SCAN DFPT Γ-point phonons, permittivity and Born charges with their ground state (80 atoms, 12 k-points): 75 min on 16 vCPUs (AMD EPYC).", "pydefect, finite-size charge corrections, 24 runs: 2 to 4 s each on 4 vCPUs (AMD EPYC), summing to 67 s.", "Its runs, timed or not, include those on the perfect crystal, and any on an element, but not those behind its hull of competing phases."]}}